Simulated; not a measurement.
{"formula": "SrRhRuO6", "space_group": "P312", "property": "infrared spectrum", "method": {"name": "PBEsol+U (U = 3.5 eV on Rh and 3.5 eV on Ru), from the harmonic vibrations at Γ and the Born charges", "program": "dft", "known_error": "In our tests of r²SCAN on 200 measured infrared and Raman lines of 41 crystals, half of the frequencies were within 1.6% and nine in ten within 7%, soft ones worst, but no intensity was compared with a measurement; none of those tests was on a magnet or was in PBEsol+U."}, "notes": ["By symmetry, the optical modes are 3A1, seen in Raman spectra alone; 5A2, seen in infrared spectra alone; and 8E, seen in both Raman and infrared spectra.", "Only a few kinds of bond are examined in naming a mode's motion, so it may also stretch others.", "The lines are at their harmonic, transverse frequencies. Stability away from Γ wasn't calculated. Intensities are areas, averaged over directions and for a mole of the formula as it's written. A relative one has the largest as 100, and is null where symmetry forbids the line. Brackets give the direction of the field that is absorbed. Only the main shares of the kinetic energy are given.", "The remaining notes are on the crystal's structure and ground state.", "The ground state leaves out spin–orbit coupling, which is strong on Rh and Ru, and can change or remove the moments, and with them the order and any gap.", "r²SCAN can choose the wrong magnetic order, or give one to a crystal that really has none."], "caution": "Some of these results are doubtful; see the notes after them.", "structure": {"cell": {"a": 5.214, "c": 5.233}, "sites": [["Sr", "1a", 0, 0, 0], ["Rh", "1d", "1/3", "2/3", 0.5], ["Ru", "1f", "2/3", "1/3", 0.5], ["O", "6l", 0.3868, 0.0049, 0.2975]], "relaxed_in": "r²SCAN", "starting_structure": "a calculated one from the Alexandria database"}, "values": {"infrared_active_lines": 13, "strongest_line_cm-1": null}, "ground_state": {"method": "r²SCAN", "program": "dft", "energy_above_hull_meV_per_atom": 28, "magnetic_order": "antiferromagnetic"}, "notes_on_the_results": {"notes": ["For one entry of the Born tensor of the site Rh, PBEsol+U, on its own structure, gives 6.18 e and HSE06 gives 8.28 e. So large a difference is rare in our runs, and either calculation's Born charges may be far off, as may any figure that rests on them.", "In r²SCAN the gap is under 0.3 eV, so the crystal was relaxed again in PBEsol+U, with a U of 3.5 eV on Rh and 3.5 eV on Ru. These results are for that crystal, and the structure that is given is the one from which it began. The new cell is 1.2% smaller, and its gap on the k-mesh is 0.28 eV. In PBEsol+U the gap is only 0.18 eV, under the 0.3 eV that we ask of an infrared spectrum. So the spectrum's numbers are only as calculated, and none but the number of lines counts as a value.", "The Born charges, as means over directions and each element's atoms, are 2.81 for Sr, 4.72 for Rh, 5.44 for Ru and −2.16 for O. A line's dipole needn't follow from the mean Born charges, since their principal values run from 2.35 to 3.71 for Sr, from 1.81 to 6.18 for Rh, from 2.81 to 6.76 for Ru and from −3.92 to −0.87 for O.", "The remaining notes are on the crystal's structure and ground state.", "Without a U, the gap in r²SCAN of a compound with moments on an open d shell can be several times too narrow."]}, "run_times": {"this_property": ["PBEsol+U single point, 18 runs (18 atoms, spin-polarised): from 6 s (32 k-points, light settings) to 28 s (256 k-points) on 4 vCPUs (AMD EPYC), summing to 4.8 min.", "PBEsol+U search for the lowest filling of the orbitals, 2 runs (18 atoms, 12 k-points, spin-polarised, light settings): 6 to 7 s each on 4 vCPUs (AMD EPYC).", "PBEsol+U relaxation (18 atoms, 75 k-points, spin-polarised, 6 steps): 9 s on 16 vCPUs (AMD EPYC).", "PBEsol+U single point with band energies, 3 runs (18 atoms, 196 k-points, spin-polarised): from 11 s (bands at 16 k-points) to 22 s (bands at 87 k-points) on 16 vCPUs (AMD EPYC), summing to 50 s.", "PBEsol+U DFPT Γ-point phonons, permittivity and Born charges with their ground state (18 atoms, 196 k-points, 500-point k-mesh for the density and further k-points of its own for the field's response, spin-polarised): 2.2 min on 32 vCPUs (AMD EPYC).", "Together these used 1.8 vCPU-hours."]}}